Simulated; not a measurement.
{"material": "amorphous SiO₂/largely crystalline HfO₂ with an oxide layer of Sc", "family": "dipole layers between amorphous silica and largely crystalline hafnia", "design": {"dopant": "Sc", "codopant": null, "share": 50}, "added_cations_1e14_per_cm2": {"Sc": 7.26}, "method": "Learned potentials made this structure. NEP89 quenched the two films, and PET-MAD relaxed them, and then, with every mass set to 25 u, melted the middle of the stack at 5000 K, held it at 3200 K for 4.5 ps, cooled it to 1400 K in 9 ps and then to 100 K, and relaxed it. r²SCAN at 500 eV (PAW, Γ point, dipole correction) then relaxed it for up to 12 steps, towards 0.12 eV/Å. Atoms tagged 0 stayed where the potentials put them, and those tagged 2 moved as one body. The undoped stacks' and crystalline oxides' values were calculated beforehand in the DFT code, with the same PAW files. A threshold shift is the vacuum step of a blank, which is the same stack with a layer of HfO₂, less this stack's.", "check_against_measurements": "This method missed its check: for six elements, differences between mean shifts were 0.32 V off, where 0.25 was allowed and predicting no change gives 0.44. That supports a large change's direction, and not its size. The other quantities are unchecked. Measured with Sc alone, in other stacks: −0.05 V for a whole film of its oxide, with fixed charge taken out (Adachi et al., ECS Transactions 11(4), 157, 2007).", "limits": "There is no silicon channel, gate metal or fixed charge, and the layer was put at the interface by hand. The potentials have no explicit long-range electrostatics. PET-MAD's energies favour large dipoles more than r²SCAN's do, so it probably exaggerates differences between layers. The slab's free faces can set its gap. The melt's height is fixed by an assumed volume for each oxide, which the added thickness mostly repeats.", "note": "This is one small glass. Its step scatters from glass to glass by 0.6 to 1.2 V, depending on the layer, so only the mean of many is a prediction. A state's shares are as the DFT code divides it among the atoms, and another division would give other shares.", "zero_of_the_shifts": "The blank only adds HfO₂ to HfO₂, which should shift nothing, yet its vacuum step lies 0.26 ± 0.05 V from that of the stack with no layer, for an unknown cause. So the zero of these shifts is unsure by about that much, and those from the blank were mostly more negative than the measured ones. This layer's mean shift is negative from the blank and positive from the stack with no layer, so the calculation doesn't show which way it moves a threshold.", "threshold_shift_of_all_cells_V": {"mean": -0.062, "standard_error": 0.065, "cells": 127, "mean_from_the_stack_with_no_layer": 0.209}, "r2SCAN": {"vacuum_step_hafnia_less_silica_eV": -1.236, "slab_gap_eV": 4.536, "highest_filled_state_shares": {"O": 0.95, "Si": 0.0, "Hf": 0.04, "Sc": 0.0}, "lowest_empty_state_shares": {"O": 0.39, "Si": 0.0, "Hf": 0.61, "Sc": 0.0}, "threshold_shift_V": -0.116, "largest_force_left_eV_per_angstrom": 0.076, "dopants": {"Sc": {"effective_coordination_number": 5.03, "oxygen_bond_angstrom": 2.091, "share_of_its_oxygens_on_Si": 0.36, "share_of_its_oxygens_on_Hf": 0.64}}, "Si_O_Si_bridges": 43, "oxygens_on_one_Si": 10, "O_O_bonds": 0}, "structure_from_the_learned_potentials": {"cell_angstrom": [10.5, 10.5, 28.0], "elements": "O O O O Si O O Si O Si O Si O O O O O Si Si O O Si Si Si O Si O O O Si O O O Si Si O O O Si O Si O O Si O Si O O Si O O O O O Si O O O O O O Si O Si Si O O O Si O O Si O O Hf O O O O O Hf O Hf Hf O O O Hf Hf O Hf Hf O O Hf Hf O O O O O O O O O Hf O O Hf Hf O O O O O O O Hf O O O Hf Hf Hf O Hf Hf O O O Hf O O O Hf O O O Hf O Hf O Hf O O O O Sc O Sc Sc Sc O O Sc O O O O Sc Sc O Sc O", "tags": "11101010110011101010101001111111010100000111000000000001100111001111000111221212221211212222211111112212122121221211212111211122221221122111212211111111111111111111", "positions_angstrom": [[3.717, 8.828, 15.404], [7.793, 8.262, 9.733], [9.742, 2.509, 11.999], [5.884, 2.443, 5.486], [9.961, 4.042, 15.329], [0.564, 1.267, 5.402], [6.173, 1.658, 12.349], [8.22, 1.629, 8.287], [8.89, 6.077, 9.381], [3.89, 5.339, 10.57], [4.979, 0.571, 7.252], [3.121, 4.092, 7.669], [6.655, 9.626, 11.665], [0.504, 9.108, 9.676], [1.247, 8.336, 12.119], [8.508, 2.124, 5.247], [9.336, 9.583, 11.56], [9.2, 8.319, 5.864], [1.467, 8.033, 8.956], [8.0, 7.351, 5.258], [5.694, 0.871, 9.867], [5.835, 0.018, 8.505], [7.945, 8.656, 11.332], [1.862, 1.843, 8.764], [3.276, 1.653, 5.618], [4.394, 7.767, 9.057], [8.494, 2.153, 9.784], [3.306, 4.806, 9.124], [2.652, 6.057, 11.379], [1.526, 6.729, 12.275], [10.38, 4.157, 10.031], [0.932, 6.543, 9.323], [7.012, 6.582, 7.535], [10.279, 5.742, 10.133], [3.934, 6.487, 6.156], [2.946, 8.319, 9.55], [9.583, 1.3, 7.483], [5.411, 6.386, 5.462], [4.66, 1.943, 6.436], [0.157, 7.94, 5.214], [6.974, 6.236, 5.934], [1.292, 0.256, 11.645], [2.975, 1.588, 9.922], [9.915, 2.66, 10.406], [1.915, 0.639, 7.672], [9.534, 1.0, 5.88], [1.792, 3.168, 7.801], [2.84, 7.321, 5.297], [8.152, 7.243, 8.495], [7.395, 0.229, 8.098], [2.162, 9.77, 5.411], [4.149, 7.168, 7.598], [7.429, 4.682, 5.615], [3.195, 5.057, 6.381], [1.643, 8.293, 5.794], [4.1, 0.135, 11.778], [4.863, 6.617, 10.105], [9.048, 9.944, 5.613], [7.467, 2.858, 7.528], [0.051, 6.091, 11.765], [4.5, 4.243, 11.546], [5.702, 0.424, 11.424], [4.41, 3.12, 7.526], [1.981, 0.748, 6.027], [2.762, 1.027, 11.448], [0.518, 1.764, 9.659], [5.406, 9.003, 8.847], [2.531, 2.137, 12.592], [7.337, 3.072, 5.92], [9.196, 7.953, 7.467], [1.437, 8.235, 7.391], [0.416, 9.434, 11.246], [9.63, 0.827, 16.803], [0.41, 0.782, 18.929], [2.148, 0.68, 22.358], [0.396, 7.079, 22.782], [4.245, 6.113, 15.51], [2.151, 9.927, 20.773], [4.511, 1.283, 14.754], [5.649, 9.934, 20.77], [9.147, 0.682, 22.356], [5.648, 7.407, 20.971], [9.118, 10.24, 18.641], [5.648, 0.684, 22.354], [8.814, 6.381, 17.65], [7.395, 8.694, 19.076], [5.648, 2.157, 20.964], [5.258, 10.086, 15.504], [7.399, 8.521, 21.254], [7.399, 4.639, 22.727], [5.648, 5.934, 22.358], [0.4, 3.267, 21.256], [3.899, 4.638, 22.73], [0.424, 3.411, 19.06], [7.468, 7.659, 16.815], [0.581, 2.167, 17.394], [6.045, 6.189, 17.4], [3.869, 3.48, 19.135], [1.469, 8.958, 16.85], [3.942, 6.042, 18.758], [0.398, 4.637, 22.727], [9.149, 7.402, 20.961], [7.429, 6.525, 15.152], [7.401, 7.081, 22.78], [9.11, 8.885, 17.091], [7.399, 3.271, 21.253], [2.148, 7.4, 20.967], [7.232, 9.51, 15.291], [3.897, 8.519, 21.257], [9.259, 4.73, 18.648], [7.399, 9.889, 22.728], [0.397, 9.886, 22.724], [7.413, 3.926, 19.092], [2.148, 2.15, 20.966], [2.362, 1.136, 17.265], [3.806, 9.042, 18.946], [3.896, 7.08, 22.786], [5.526, 4.61, 18.653], [9.149, 2.153, 20.966], [0.38, 8.712, 19.132], [7.431, 0.757, 18.722], [2.218, 4.933, 18.656], [3.898, 3.27, 21.255], [4.106, 7.28, 17.106], [5.389, 3.622, 16.874], [1.974, 9.967, 18.525], [2.148, 5.93, 22.359], [5.648, 4.685, 20.772], [3.898, 1.83, 22.782], [3.9, 9.888, 22.731], [3.866, 2.38, 16.379], [7.397, 1.831, 22.779], [9.146, 9.93, 20.77], [0.188, 5.476, 15.326], [5.863, 10.056, 18.712], [9.149, 4.68, 20.769], [0.398, 1.828, 22.785], [0.465, 5.921, 18.896], [9.256, 10.07, 15.243], [1.913, 6.679, 13.835], [9.148, 5.933, 22.353], [9.99, 8.138, 14.738], [0.399, 8.516, 21.253], [2.15, 4.679, 20.774], [8.844, 4.204, 14.175], [8.878, 1.163, 14.056], [6.253, 3.717, 13.965], [7.848, 2.612, 13.223], [8.092, 7.439, 12.361], [4.548, 2.965, 13.144], [2.336, 5.225, 15.316], [5.926, 5.033, 15.402], [5.041, 0.688, 17.184], [2.167, 3.733, 17.0], [0.217, 7.398, 17.538], [0.524, 2.808, 15.072], [9.512, 3.668, 16.879], [3.534, 3.67, 14.782], [2.15, 6.461, 17.016], [1.651, 8.687, 14.836], [9.017, 6.567, 13.9], [0.738, 10.414, 14.438], [0.512, 1.607, 13.426], [5.676, 8.69, 17.129]]}, "structure_after_r2SCAN": {"cell_angstrom": [10.5, 10.5, 28.0], "elements": "O O O O Si O O Si O Si O Si O O O O O Si Si O O Si Si Si O Si O O O Si O O O Si Si O O O Si O Si O O Si O Si O O Si O O O O O Si O O O O O O Si O Si Si O O O Si O O Si O O Hf O O O O O Hf O Hf Hf O O O Hf Hf O Hf Hf O O Hf Hf O O O O O O O O O Hf O O Hf Hf O O O O O O O Hf O O O Hf Hf Hf O Hf Hf O O O Hf O O O Hf O O O Hf O Hf O Hf O O O O Sc O Sc Sc Sc O O Sc O O O O Sc Sc O Sc O", "tags": "11101010110011101010101001111111010100000111000000000001100111001111000111221212221211212222211111112212122121221211212111211122221221122111212211111111111111111111", "positions_angstrom": [[3.609, 8.968, 15.233], [7.789, 8.31, 9.679], [9.758, 2.652, 11.931], [5.884, 2.443, 5.486], [9.895, 4.176, 15.191], [0.564, 1.267, 5.402], [6.167, 1.714, 12.294], [8.22, 1.629, 8.287], [8.857, 6.085, 9.397], [3.879, 5.369, 10.531], [4.979, 0.571, 7.252], [3.121, 4.092, 7.669], [6.636, 9.669, 11.617], [0.484, 9.19, 9.608], [1.187, 8.353, 12.005], [8.508, 2.124, 5.247], [9.31, 9.653, 11.505], [9.2, 8.319, 5.864], [1.453, 8.083, 8.952], [8.0, 7.351, 5.258], [5.678, 0.908, 9.837], [5.835, 0.018, 8.505], [7.928, 8.717, 11.268], [1.862, 1.843, 8.764], [3.276, 1.653, 5.618], [4.376, 7.786, 9.051], [8.493, 2.175, 9.774], [3.28, 4.845, 9.096], [2.637, 6.071, 11.345], [1.489, 6.757, 12.196], [10.401, 4.182, 9.895], [0.901, 6.606, 9.321], [7.012, 6.582, 7.535], [10.27, 5.755, 10.096], [3.934, 6.487, 6.156], [2.934, 8.352, 9.546], [9.583, 1.3, 7.483], [5.411, 6.386, 5.462], [4.66, 1.943, 6.436], [0.157, 7.94, 5.214], [6.974, 6.236, 5.934], [1.296, 0.281, 11.603], [2.987, 1.606, 9.9], [9.924, 2.712, 10.341], [1.915, 0.639, 7.672], [9.534, 1.0, 5.88], [1.792, 3.168, 7.801], [2.84, 7.321, 5.297], [8.152, 7.243, 8.495], [7.395, 0.229, 8.098], [2.162, 9.77, 5.411], [4.149, 7.168, 7.598], [7.429, 4.682, 5.615], [3.195, 5.057, 6.381], [1.643, 8.293, 5.794], [4.097, 0.182, 11.773], [4.855, 6.645, 10.097], [9.048, 9.944, 5.613], [7.467, 2.858, 7.528], [0.033, 6.07, 11.724], [4.505, 4.256, 11.461], [5.692, 0.473, 11.393], [4.41, 3.12, 7.526], [1.981, 0.748, 6.027], [2.754, 1.06, 11.424], [0.516, 1.767, 9.651], [5.396, 9.013, 8.846], [2.498, 2.204, 12.52], [7.337, 3.072, 5.92], [9.196, 7.953, 7.467], [1.437, 8.235, 7.391], [0.383, 9.499, 11.177], [9.54, 0.934, 16.625], [0.303, 0.901, 18.755], [2.028, 0.796, 22.152], [0.276, 7.194, 22.576], [4.141, 6.265, 15.386], [2.032, 10.042, 20.568], [4.415, 1.421, 14.622], [5.529, 10.05, 20.564], [9.027, 0.797, 22.15], [5.529, 7.523, 20.765], [9.023, 10.348, 18.446], [5.528, 0.8, 22.149], [8.683, 6.485, 17.46], [7.276, 8.804, 18.874], [5.528, 2.273, 20.759], [5.155, 10.208, 15.323], [7.279, 8.636, 21.048], [7.279, 4.754, 22.521], [5.528, 6.049, 22.153], [0.28, 3.382, 21.05], [3.78, 4.753, 22.525], [0.309, 3.533, 18.873], [7.35, 7.778, 16.644], [0.481, 2.276, 17.227], [5.932, 6.336, 17.252], [3.762, 3.585, 18.927], [1.347, 9.069, 16.668], [3.836, 6.156, 18.611], [0.278, 4.752, 22.522], [9.029, 7.518, 20.756], [7.319, 6.642, 14.993], [7.282, 7.196, 22.575], [8.997, 8.995, 16.901], [7.279, 3.386, 21.048], [2.028, 7.515, 20.762], [7.132, 9.652, 15.098], [3.777, 8.634, 21.052], [9.14, 4.842, 18.455], [7.279, 10.004, 22.523], [0.277, 10.002, 22.519], [7.297, 4.043, 18.902], [2.029, 2.265, 20.761], [2.255, 1.244, 17.096], [3.685, 9.124, 18.73], [3.776, 7.195, 22.58], [5.42, 4.736, 18.464], [9.03, 2.268, 20.761], [0.254, 8.825, 18.929], [7.336, 0.866, 18.531], [2.101, 5.071, 18.478], [3.778, 3.386, 21.05], [4.0, 7.428, 16.989], [5.314, 3.754, 16.7], [1.852, 10.076, 18.33], [2.028, 6.046, 22.154], [5.528, 4.801, 20.566], [3.778, 1.945, 22.576], [3.78, 10.003, 22.525], [3.782, 2.504, 16.264], [7.277, 1.947, 22.574], [9.026, 10.046, 20.565], [0.1, 5.619, 15.269], [5.768, 10.188, 18.52], [9.029, 4.795, 20.564], [0.278, 1.943, 22.58], [0.334, 6.037, 18.694], [9.169, 10.173, 15.072], [1.847, 6.764, 13.754], [9.028, 6.048, 22.148], [9.918, 8.228, 14.603], [0.279, 8.631, 21.047], [2.031, 4.794, 20.569], [8.816, 4.366, 14.01], [8.833, 1.298, 13.928], [6.227, 3.814, 13.856], [7.816, 2.745, 13.098], [8.078, 7.474, 12.248], [4.523, 3.023, 13.08], [2.276, 5.332, 15.209], [5.813, 5.17, 15.238], [4.929, 0.826, 17.022], [2.08, 3.854, 16.84], [0.09, 7.488, 17.31], [0.478, 2.966, 14.929], [9.388, 3.758, 16.7], [3.509, 3.816, 14.656], [2.059, 6.596, 16.883], [1.567, 8.786, 14.675], [8.962, 6.627, 13.81], [0.653, 10.512, 14.302], [0.484, 1.717, 13.33], [5.571, 8.837, 16.929]]}, "run_times": ["melt and quench of 2 cells with the learned potential PET-MAD, 64 runs (164 atoms): 3,988 to 5,623 s each on 4 vCPUs (AMD EPYC).", "r²SCAN relaxation, 127 runs (164 atoms): 100 to 1,087 s each on 16 vCPUs (AMD EPYC, Intel Xeon).", "HSE06 single point, 4 runs (164 atoms): 388 to 533 s each on 16 vCPUs (AMD EPYC)."]}